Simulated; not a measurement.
{"formula": "DyCl3", "space_group": "Cmcm", "property": "Seebeck coefficient against doping and temperature", "of": {"carriers": "electrons"}, "method": {"name": "Boltzmann equation at a constant relaxation time, on HSE06's bands without spin–orbit coupling, as our own script fitted them to its levels and r²SCAN's", "program": "Our DFT code and BoltzTraP2 26.3.1", "known_error": "In our only tests with gaps over 1 eV in r²SCAN, on three oxides and TiCoSb, whose gaps reach 2.2 eV, it fell short of all 14 measured coefficients, typically by a third. Those tests were with spin–orbit coupling. Our checks add no k-points between the lines that a note describes, so a value can occasionally be off by several times what they show, above all where many bands cross near an edge, as in a supercell."}, "notes": ["Each mass is that of one parabolic band with as many electrons and the same conductivity or Seebeck coefficient.", "The values without an axis are for grains of all orientations side by side.", "While one sign of carrier conducts, the coefficient depends on how the relaxation time changes with energy, and not on its length. The second set of values has scattering in proportion to the density of states, which in doped crystals missed measurements by more, nearly always falling short, and sometimes had the wrong sign.", "The highest power factor is sought among the dopings of 10¹⁷ to 10²¹ per cm³ that give the coefficient the carriers' own sign, and leave the Fermi level within 0.5 eV of the gap.", "Doping only moves the Fermi level in the static crystal's bands, which is crude at 10²¹ per cm³. Phonon drag and polarons are left out, and whether the crystal can be so doped or so heated isn't calculated.", "The remaining notes are on the crystal's structure and ground state.", "Dy is calculated as trivalent, with its 4f electrons held in the core, so their moment and levels are left out. Its PAW file is pslibrary's, regenerated with an added f projector that was set by agreement with VASP.", "The gap in r²SCAN+rVV10 is usually too narrow, but the 4f levels that are left out, above all Pr's and Tb's, can really lie inside a wide gap, and make the real one narrower still."], "caution": "Some of these results are doubtful; see the notes after them.", "structure": {"cell": {"a": 3.781, "b": 11.759, "c": 8.444}, "sites": [["Dy", "4c", 0, 0.2427, 0.25], ["Cl", "4c", 0, 0.5848, 0.25], ["Cl", "8f", 0, 0.1477, 0.5664]], "relaxed_in": "r²SCAN+rVV10", "starting_structure": "a measured one from the Crystallography Open Database"}, "values": {"net_doping_per_cm3": [1e+18, 1e+19, 1e+20, 1e+21], "seebeck_coefficient_microvolt_per_K": {"300 K": [-507, -310, -133, -35], "600 K": [-597, -399, -209, -71], "900 K": [-652, -454, -260, -102]}, "seebeck_coefficient_with_scattering_by_density_of_states_microvolt_per_K": {"300 K": [-463, -268, -100, -10], "600 K": [-550, -352, -165, -28], "900 K": [-598, -400, -208, -51]}, "seebeck_coefficient_by_axis_microvolt_per_K": {"a": {"300 K": [-509, -313, -135, -41], "600 K": [-602, -405, -215, -82], "900 K": [-662, -464, -271, -117]}, "b": {"300 K": [-507, -311, -133, -35], "600 K": [-597, -400, -209, -69], "900 K": [-650, -452, -259, -95]}, "c": {"300 K": [-502, -305, -127, null], "600 K": [-586, -388, -197, -46], "900 K": [-632, -434, -239, -70]}}, "conductivity_over_relaxation_time_1e18_per_ohm_m_s": {"300 K": [0.026, 0.26, 2.6, 25], "600 K": [0.026, 0.26, 2.6, 24], "900 K": [0.026, 0.26, 2.5, 24]}, "conductivity_over_relaxation_time_by_axis_1e18_per_ohm_m_s": {"a": {"300 K": [0.034, 0.34, 3.4, 36], "600 K": [0.035, 0.35, 3.5, 36], "900 K": [0.035, 0.35, 3.5, 36]}, "b": {"300 K": [0.026, 0.26, 2.6, 24], "600 K": [0.026, 0.26, 2.6, 24], "900 K": [0.025, 0.25, 2.5, 23]}, "c": {"300 K": [0.019, 0.19, 1.8, null], "600 K": [0.018, 0.18, 1.7, 13], "900 K": [0.016, 0.16, 1.6, 12]}}, "fermi_level_above_the_conduction_band_bottom_eV": {"300 K": [-0.09, -0.02, 0.06, 0.32], "600 K": [-0.23, -0.11, 0.03, 0.3], "900 K": [-0.39, -0.21, -0.02, 0.29]}, "conductivity_mass_in_electron_masses": {"300 K": [1.1, 1.1, 1.1, 1.1], "600 K": [1.1, 1.1, 1.1, 1.2], "900 K": [1.1, 1.1, 1.1, 1.2]}, "seebeck_mass_in_electron_masses": {"300 K": [1.1, 1.1, 1.1, 1.2], "600 K": [1.1, 1.1, 1.1, 1.2], "900 K": [1.1, 1.1, 1.1, 1.2]}, "highest_power_factor_over_relaxation_time_1e10_W_per_m_K2_s": {"300 K": 4.6, "600 K": 13, "900 K": 25}, "doping_at_that_power_factor_per_cm3": {"300 K": 1e+20, "600 K": 3e+20, "900 K": 7e+20}, "seebeck_coefficient_at_that_power_factor_microvolt_per_K": {"300 K": -128, "600 K": -125, "900 K": -123}, "gap_of_these_bands_eV": 4.8}, "ground_state": {"method": "r²SCAN+rVV10", "program": "our DFT code", "energy_above_hull_meV_per_atom": 0, "magnetic_order_without_4f_moments": "none"}, "notes_on_the_results": {"notes": ["The bands are r²SCAN's, corrected by a fit to HSE06's own levels at 60 k-points. Near the edges the fit misses a point that is left out of it by about 2 meV, on average.", "The bands have a gap of 4.80 eV, against a gap of 4.00 eV in r²SCAN. The 4f electrons of Dy are held in the core. That leaves out their moments, which would scatter the carriers, and their levels, which may lie in the gap and trap them.", "Within 0.3 eV of their bottom, the conduction bands have minima at the zone-boundary point k = (0, 1, 0) (one valley). Here k is in the reciprocal axes of the conventional cell. Valleys with a barrier of under 15 meV between them count as one. Where two bands cross, the interpolation can make the crossing look like a valley.", "These bands leave out spin–orbit coupling, which our DFT code can't give with the PAW files that we made to hold 4f in the core. It would change the coefficient wherever it splits or moves a band's edge. In VASP's r²SCAN, the bands have a gap of 3.99 eV with it, and a gap of 4.02 eV without.", "The sums count the calculated bands' states within 1.2 eV of the band edges, with BoltzTraP2's limit on the Fermi function's argument (fd._FD_XMAX) set to 60. For the second set, our script finds the mean squared velocity at each energy in bins of 0.005 meV, on up to eight randomly shifted k-meshes.", "BoltzTraP2 interpolated the bands from 600 k-points that symmetry leaves distinct, and misses further points near the edges by about 1 meV. The crystal's lattice planes lie up to 8.4 Å apart, so each k-point near a band edge was put on a line of 16 across the zone, at right angles to those planes. As a check, the sums were repeated with lines of half as many, and with a Fourier series that is smoother from one line to the next, each time with other random shifts. That changes the given tables of Seebeck coefficients and conductivities by 5% or less, with a coefficient's size taken as at least 86 μV/K and at most 500. Any that it changes by over 5%, or doesn't give, is null, as is an axis's coefficient wherever its conductivity is. So is any mass or power factor that rests on one, or itself changes by over 10%, or whose best doping isn't settled."]}, "run_times": {"this_property": ["Our DFT code, r²SCAN single point, 2 runs (8 atoms): 7 s (48 k-points) and 9 s (240 k-points) on 4 vCPUs (AMD EPYC).", "Our DFT code, r²SCAN single point with band energies, 7 runs (8 atoms, 48 k-points): from 6 s (bands at 9 k-points) to 12 s (bands at 82 k-points) on 4 vCPUs (AMD EPYC), summing to 63 s.", "Gaussian-process model of a hybrid's correction to the bands, 3 runs: 1 to 2 s each on 4 vCPUs (Intel Xeon), summing to 5 s.", "Our DFT code, HSE06 single point with band energies, 2 runs (8 atoms, 45 k-points, light settings): 2.1 min (bands at 20 k-points) and 2.4 min (bands at 28 k-points) on 16 vCPUs (AMD EPYC).", "Our DFT code, r²SCAN single point with band energies, 2 runs (8 atoms, 48 k-points): 20 s (bands at 214 k-points) and 21 s (bands at 213 k-points) on 16 vCPUs (Intel Xeon).", "BoltzTraP2, band interpolation and Boltzmann transport, 3 runs (8 atoms, 9 bands): from 32 s (420 irreducible k-points) to 38 s (600 irreducible k-points) on 4 vCPUs (Intel Xeon), summing to 1.8 min.", "BoltzTraP2, band interpolation and search for valleys (8 atoms, 9 bands, 179 irreducible k-points): 3 s on 4 vCPUs (Intel Xeon).", "Together these used 94 vCPU-minutes."]}}